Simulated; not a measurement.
{"formula": "AgInS2", "space_group": "Pna2_1", "property": "elastic stiffness", "method": {"name": "r²SCAN, from the stresses under strains of about 1% with the atoms relaxed, at 0 K", "program": "dft", "known_error": "In our tests of r²SCAN on semiconductors and insulators without moments, the bulk modulus was typically 6% from the measured one (167 crystals), and the shear modulus 4%, mostly too high (57)."}, "notes": ["The constants are the independent ones, in Voigt's notation, with x along a and y in the plane of a and b.", "The first three moduli are a polycrystal's, as Hill's means of Reuss's and Voigt's bounds, and they give the sound speeds and the Debye temperature. The hydrostatic bulk modulus is a single crystal's, in the limit of zero pressure. The minimum conductivity is Cahill's estimate of what vibrations alone would carry in the same solid fully disordered, at high temperature, and isn't the crystal's.", "An elastically stable crystal can still have unstable vibrations.", "The remaining notes are on the crystal's structure and ground state.", "r²SCAN puts Cu's and Ag's filled d levels too high, so such a compound's gap is typically 0.6 to 1.1 eV too narrow, and can close."], "values": {"bulk_modulus_GPa": 58.1, "shear_modulus_GPa": 14.9, "young_modulus_GPa": 41.3, "poisson_ratio": 0.38, "elastically_stable": true, "elastic_constants_GPa": {"C11": 77.2, "C12": 49.7, "C13": 44.0, "C22": 77.0, "C23": 44.7, "C33": 92.7, "C44": 13.9, "C55": 12.2, "C66": 14.1}, "density_g_per_cm3": 4.83, "hydrostatic_bulk_modulus_GPa": 58.0, "bulk_modulus_bounds_GPa": [58.0, 58.2], "shear_modulus_bounds_GPa": [14.6, 15.3], "universal_anisotropy_index": 0.24, "bulk_over_shear_modulus": 3.89, "young_moduli_along_x_y_z_GPa": [41.7, 41.0, 61.7], "linear_compressibilities_along_x_y_z_per_TPa": [6.22, 6.14, 4.87], "longitudinal_sound_speed_km_per_s": 4.02, "transverse_sound_speed_km_per_s": 1.76, "mean_sound_speed_km_per_s": 1.99, "debye_temperature_K": 203, "minimum_lattice_thermal_conductivity_W_per_m_K": 0.5}, "measured": ["Measured on AgInS2 (chalcopyrite, I-42d): Debye temperature 201 K.", "Measured on AgInS2 (chalcopyrite, I-42d): bulk modulus 54.1 GPa.", "Measured on AgInS2 (chalcopyrite, I-42d): density 5 g/cm³ (low-temperature form).", "Measured on AgInS2 (chalcopyrite, I-42d): density 5 g/cm³ (X-ray)."], "structure": {"cell": {"a": 7.049, "b": 8.299, "c": 6.743}, "sites": [["Ag", "4a", 0.0883, 0.1239, 0], ["In", "4a", 0.077, 0.6258, -0.0043], ["S", "4a", 0.0718, 0.6217, 0.3641], ["S", "4a", 0.0892, 0.1286, 0.3787]], "relaxed_in": "r²SCAN", "starting_structure": "a measured one from the Crystallography Open Database"}, "ground_state": {"method": "r²SCAN", "program": "dft", "energy_above_hull_meV_per_atom": 0, "magnetic_order": "none"}, "run_times": {"this_property": ["r²SCAN relaxation in a fixed cell for the elastic constants, 7 runs (16 atoms, 150 k-points): from 48 s (1 step) to 2.9 min (5 steps) on 16 vCPUs, summing to 14 min.", "r²SCAN single point for the elastic constants (16 atoms, 150 k-points): 36 s on 4 vCPUs (AMD EPYC).", "Together these used 3.9 vCPU-hours."]}}